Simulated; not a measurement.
{"formula": "Ca2PtGe3", "space_group": "Fmmm", "property": "plasma frequency and Fermi velocity", "method": {"name": "r²SCAN", "program": "The DFT code and BoltzTraP2 26.3.1", "known_error": "In our tests on 28 metals, its plasma frequencies missed the measured ones by 13% in the median and were mostly too high, most of all in the magnets Fe and FeSn, at 1.7 and 2.6 times the measured."}, "notes": ["BoltzTraP2 interpolated the bands from 942 irreducible k-points. The sums over the Fermi surface are at 300 K, without spin–orbit coupling. The plasma frequency is Drude's, unscreened. All electrons are taken to have one mean free path λ, which isn't calculated. Correlations that make electrons heavier are left out."], "values": {"plasma_frequency_eV": 3.22, "rms_fermi_velocity_1e5_m_per_s": 5.11, "resistivity_times_mean_free_path_1e-16_ohm_m2": 25.9, "lowest_plasma_frequency_eV": 2.42, "highest_plasma_frequency_eV": 3.72, "resistivity_times_mean_free_path_along_best_axis_1e-16_ohm_m2": 19.5, "resistivity_times_mean_free_path_along_worst_axis_1e-16_ohm_m2": 42.7}, "structure": {"cell": {"a": 8.436, "b": 8.592, "c": 14.608}, "sites": [["Ca", "8f", 0.25, 0.25, 0.25], ["Ca", "8h", 0, 0.2426, 0], ["Pt", "8i", 0, 0, 0.167], ["Ge", "8i", 0, 0, 0.3323], ["Ge", "16n", 0.249, 0, 0.084]], "relaxed_in": "r²SCAN", "starting_structure": "a calculated one from the Alexandria database"}, "ground_state": {"method": "r²SCAN", "program": "dft", "energy_above_hull_meV_per_atom": 11, "magnetic_order": "none"}, "notes_on_the_results": {"notes": ["The plasma frequency is 3.72 eV along c, 3.38 along a and 2.42 along b, with a root mean square of 3.22. On their own k-mesh, these sums have 0.33 states per eV and atom at the Fermi level.", "The resistivity times λ is 19.5 × 10⁻¹⁶ Ω m² along c, 24.4 along a and 42.7 along b, with a harmonic mean of 25.9.", "The remaining notes are on the crystal's structure and ground state.", "The crystal lies 11 meV per atom above another structure of this formula, one from OQMD in space group P6/mmm."]}, "run_times": {"this_property": ["r²SCAN single point with band energies, 7 runs (12 atoms, 192 k-points): from 12 s (bands at 62 k-points) to 86 s (bands at 320 k-points) on 16 vCPUs, summing to 4.7 min.", "BoltzTraP2, band interpolation and Boltzmann transport, 4 runs (12 atoms, 5 bands): from 3 s (62 irreducible k-points) to 6 s (942 irreducible k-points) on 4 vCPUs (Intel Xeon), summing to 15 s.", "Together these used 76 vCPU-minutes."]}}